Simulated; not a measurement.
{"material": "amorphous Hf₉₁Zr₉ oxynitride with 35% N", "family": "amorphous high-κ oxides", "design": {"base": "Hf", "second": "Zr", "second_percent": 9, "third": null, "third_percent": 0, "fourth": null, "fourth_percent": 0, "nitrogen": 35}, "nominal_atomic_percent": {"Hf": 33.68, "N": 22.05, "O": 40.94, "Zr": 3.33}, "method": "One cell of this glass, which learned potentials quenched from the melt and DFT then relaxed. One cell's values scatter about the glass's. Springs kept the hot anions from pairing. So fast a quench leaves more disorder than a real glass has, and the composition may really crystallise or unmix. VASP then calculated the cells in r²SCAN+rVV10 at one k-point, without spin. A cell counts as relaxed if no force is over 0.15 eV/Å. A learned potential proposes how the ions follow a strain or a field, and directions in which it slides are pinned. That can leave one cell's modulus a fifth too high. The moduli are Voigt's averages, an upper bound. Neighbours are counted within 1.32 times the cation's usual distance to its three nearest anions, and their means are over the cations. The mean bond length averages each kind of bond's median. The formation energy is from the elements' crystals and molecules, whose runs had their own cutoff and k-meshes, with no correction. The electrons' responses are plain r²SCAN's. The spectrum is of independent electrons on a finer mesh, with the empty bands raised by HSE06's shift. Tauc's line is fitted where α is 30,000 to 200,000 per cm, and no gap is given where it ends well below the cells' lowest transitions. The index is at 633 nm, from ε∞ in a finite field, with that spectrum's dispersion.", "check_against_measurements": {"summary": "Against measurements on dense films and bulk glasses of oxides and oxynitrides, this method's mean error, and its root-mean-square error in a change, were: density 1% low and 5% (45 cases); Young's modulus 18% low and 21% (29 cases); index 1% high and 3% (34 cases); dielectric constant κ 3% low and 37% (76 cases); Tauc gap 13% low and 23% (31 cases, and 1 with no value). Over amorphous materials of all sorts, they were 1% high and 2% for 50 bond lengths, and 1% high and 13% for 53 coordination numbers. No formation energy or thermal conductivity was compared.", "properties": {"density": {"bar": "met", "least_change_taken_as_resolved": "12%"}, "Young's modulus": {"bar": "missed, with an error in a change of 21% (23% among films), against a bar of 11% and 64% for predicting no change", "least_change_taken_as_resolved": "26%"}, "refractive index": {"bar": "missed, with an error in a change of 4.1% among films, against a bar of 3.5% and 19% for predicting no change", "least_change_taken_as_resolved": "7%"}, "dielectric constant κ": {"bar": "missed, with an error in a change of 37% (45% among films), against a bar of 15% and 90% for predicting no change", "least_change_taken_as_resolved": "57%"}, "Tauc gap": {"bar": "missed, with an error in a change of 23%, against a bar of 9% and 39% for predicting no change", "least_change_taken_as_resolved": "26%"}, "mean bond length": {"bar": "missed, with an error in a change of 2.7% among films, against a bar of 2% and 22% for predicting no change", "least_change_taken_as_resolved": "4%"}, "mean coordination number": {"bar": "missed, with an error in a change of 13% (15% among films), against a bar of 10% and 69% for predicting no change", "least_change_taken_as_resolved": "17%"}}}, "atoms_in_the_cell": {"Hf": 33, "N": 22, "O": 41, "Zr": 4}, "density_g_per_cm3": 9.437, "youngs_modulus_gpa": 153.387, "mean_coordination": 6.108, "mean_bond_length_angstrom": 2.129, "formation_energy_ev_per_atom": -2.981, "static_dielectric_constant": 25.965, "refractive_index": 2.386, "tauc_gap_ev": 3.438, "bulk_modulus_gpa": 148.794, "shear_modulus_gpa": 57.743, "electronic_dielectric_constant": 5.383, "hse06_gap_between_levels_at_gamma_ev": 3.493, "failures": [], "structure_from_the_learned_potential": {"cubic_cell_side_angstrom": 10.836, "positions_angstrom": {"Hf": [[7.063, 9.381, 4.629], [6.431, 2.866, 9.154], [3.459, 3.793, 10.307], [7.861, 7.691, 7.134], [1.783, 9.779, 5.399], [8.563, 5.072, 1.042], [0.28, 6.957, 7.46], [9.142, 8.049, 10.498], [0.285, 4.633, 10.04], [1.449, 4.191, 2.306], [6.954, 2.699, 5.125], [6.391, 6.317, 9.603], [8.861, 4.353, 7.186], [9.69, 0.051, 4.819], [4.161, 3.561, 4.206], [2.01, 1.133, 2.179], [4.182, 9.465, 1.977], [5.556, 9.862, 9.891], [7.176, 0.407, 7.249], [3.912, 1.638, 7.457], [1.154, 7.225, 1.302], [5.016, 5.0, 6.902], [10.166, 5.669, 4.444], [0.873, 2.439, 5.147], [9.999, 10.234, 1.979], [7.07, 5.726, 3.878], [6.461, 1.956, 1.475], [9.454, 2.757, 2.754], [2.066, 10.388, 9.989], [3.176, 7.272, 9.555], [4.198, 8.872, 6.973], [4.685, 0.616, 4.577], [4.149, 6.333, 1.542]], "N": [[7.436, 2.681, 7.231], [4.613, 3.63, 8.433], [3.203, 8.197, 5.35], [7.624, 3.646, 2.258], [1.083, 8.852, 7.113], [2.361, 2.598, 3.674], [10.375, 3.93, 1.187], [6.656, 0.519, 5.24], [5.322, 2.108, 3.183], [4.799, 2.374, 5.784], [3.531, 10.746, 6.269], [6.98, 5.827, 7.693], [5.65, 0.711, 8.588], [2.188, 5.511, 0.525], [3.707, 9.293, 9.009], [0.324, 0.589, 6.166], [2.96, 7.768, 2.378], [0.035, 3.877, 3.901], [9.524, 8.101, 8.471], [10.154, 2.841, 9.417], [5.893, 4.565, 5.002], [8.674, 9.683, 6.185]], "O": [[3.429, 5.135, 5.628], [5.755, 10.652, 0.896], [0.265, 9.606, 3.956], [7.215, 7.369, 5.029], [0.867, 6.166, 3.036], [2.367, 2.785, 0.993], [5.17, 2.856, 0.197], [3.131, 10.769, 0.81], [10.556, 3.353, 6.663], [6.845, 8.377, 9.198], [3.016, 10.638, 3.391], [8.69, 0.316, 8.542], [1.684, 6.321, 8.711], [4.551, 5.679, 10.373], [4.445, 6.834, 7.933], [8.488, 9.892, 3.336], [4.686, 8.125, 0.363], [2.628, 1.274, 9.062], [6.19, 9.093, 6.715], [3.369, 5.068, 2.963], [0.132, 1.166, 3.223], [1.831, 3.697, 9.153], [0.611, 0.31, 0.807], [8.974, 9.96, 0.158], [0.916, 6.353, 5.59], [8.888, 6.065, 2.889], [1.694, 8.413, 10.536], [8.837, 1.885, 4.542], [10.042, 5.367, 8.494], [7.672, 6.857, 0.293], [5.391, 9.614, 3.566], [7.329, 4.545, 10.148], [8.833, 1.175, 1.628], [2.209, 2.565, 6.664], [8.464, 4.468, 5.123], [10.338, 8.364, 1.456], [5.864, 6.328, 2.46], [9.366, 6.454, 6.299], [10.268, 6.334, 0.132], [7.492, 1.799, 10.464], [0.31, 0.24, 9.123]], "Zr": [[2.586, 6.578, 4.441], [9.399, 1.17, 10.309], [10.238, 9.946, 7.639], [0.794, 2.139, 8.177]]}}, "structure_relaxed_by_dft": {"cubic_cell_side_angstrom": 10.83, "positions_angstrom": {"Hf": [[7.09, 9.369, 4.596], [6.406, 2.845, 9.151], [3.435, 3.789, 10.277], [7.881, 7.671, 7.114], [1.796, 9.784, 5.451], [8.514, 5.065, 1.026], [0.286, 6.959, 7.456], [9.152, 8.044, 10.514], [0.252, 4.627, 10.017], [1.446, 4.199, 2.295], [7.02, 2.708, 5.193], [6.358, 6.328, 9.574], [8.901, 4.32, 7.264], [9.711, 0.037, 4.845], [4.179, 3.544, 4.161], [2.055, 1.15, 2.181], [4.164, 9.461, 2.011], [5.533, 9.847, 9.924], [7.156, 0.332, 7.246], [3.896, 1.642, 7.44], [1.123, 7.227, 1.312], [5.021, 4.981, 6.882], [10.151, 5.653, 4.462], [0.836, 2.451, 5.1], [10.017, 10.252, 1.967], [7.075, 5.711, 3.875], [6.387, 1.9, 1.451], [9.417, 2.758, 2.748], [2.063, 10.4, 9.998], [3.144, 7.265, 9.567], [4.228, 8.849, 6.992], [4.714, 0.603, 4.576], [4.15, 6.332, 1.526]], "N": [[7.425, 2.669, 7.245], [4.599, 3.623, 8.42], [3.195, 8.184, 5.383], [7.589, 3.636, 2.264], [1.088, 8.864, 7.171], [2.327, 2.654, 3.648], [10.334, 3.885, 1.139], [6.712, 0.522, 5.213], [5.184, 2.048, 3.099], [4.811, 2.358, 5.755], [3.564, 10.726, 6.272], [6.978, 5.817, 7.682], [5.648, 0.697, 8.601], [2.193, 5.528, 0.515], [3.691, 9.28, 9.018], [0.32, 0.598, 6.211], [2.95, 7.763, 2.372], [0.021, 3.884, 3.843], [9.511, 8.1, 8.479], [10.044, 2.903, 9.24], [5.907, 4.538, 4.989], [8.691, 9.657, 6.206]], "O": [[3.443, 5.143, 5.626], [5.799, 10.645, 0.936], [0.306, 9.606, 4.005], [7.242, 7.364, 5.009], [0.85, 6.175, 3.044], [2.352, 2.796, 0.973], [5.126, 2.816, 0.165], [3.186, 10.773, 0.796], [10.599, 3.439, 6.604], [6.802, 8.396, 9.173], [3.024, 10.633, 3.405], [8.666, 0.359, 8.537], [1.67, 6.295, 8.719], [4.535, 5.67, 10.361], [4.461, 6.824, 7.959], [8.529, 9.898, 3.347], [4.68, 8.123, 0.371], [2.636, 1.281, 9.053], [6.205, 9.092, 6.667], [3.371, 5.07, 2.955], [0.15, 1.167, 3.22], [1.792, 3.673, 9.143], [0.682, 0.285, 0.836], [9.055, 9.989, 0.112], [0.914, 6.343, 5.594], [8.893, 6.03, 2.882], [1.652, 8.423, 10.53], [8.902, 1.894, 4.573], [10.023, 5.434, 8.517], [7.658, 6.867, 0.264], [5.404, 9.588, 3.573], [7.284, 4.544, 10.144], [8.85, 1.163, 1.618], [2.207, 2.54, 6.624], [8.469, 4.456, 5.161], [10.303, 8.36, 1.486], [5.879, 6.302, 2.441], [9.372, 6.454, 6.312], [10.254, 6.324, 0.153], [7.478, 1.808, 10.479], [0.299, 0.3, 9.155]], "Zr": [[2.579, 6.572, 4.448], [9.38, 1.226, 10.302], [10.22, 9.937, 7.706], [0.789, 2.146, 8.125]]}}, "run_times": ["melt and quench on the learned potential PET-MAD-S 1.6 (with VASP's single points, to correct its pressure), 6 runs (100 atoms): 6,469 to 6,926 s each on 4 vCPUs (AMD EPYC).", "r²SCAN+rVV10 relaxation in VASP, 6 runs (100 atoms): 392 to 860 s each on 16 vCPUs (AMD EPYC, Intel Xeon).", "r²SCAN response to a field in VASP, 4 runs (100 atoms): 1,163 to 2,040 s each on 16 vCPUs (AMD EPYC, Intel Xeon).", "r²SCAN+rVV10 force constants in VASP, 4 runs (100 atoms): 647 to 1,039 s each on 16 vCPUs (AMD EPYC).", "r²SCAN+rVV10 elastic constants in VASP, 6 runs (100 atoms): 1,104 to 1,436 s each on 16 vCPUs (AMD EPYC, Intel Xeon).", "HSE06 levels in VASP, 4 runs (100 atoms): 234 to 440 s each on 16 vCPUs (AMD EPYC, Intel Xeon).", "r²SCAN optical spectrum in VASP, 4 runs (100 atoms): 688 to 1,286 s each on 16 vCPUs (AMD EPYC, Intel Xeon)."]}